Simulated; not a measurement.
{"formula": "Cu7Ag", "space_group": "C2/m", "property": "relaxed structure and formation energy", "method": {"name": "r²SCAN", "program": "dft", "known_error": "On alloys and other crystals with few anions or none in our tests, it missed measured formation enthalpies by 0.05 eV per atom and volumes by 1.5% on average. Its competing phases and elements may have used one too. Put on one zero, their energies agreed within 0.13 meV per atom in nine of ten, but about one magnetic run in fifty ended in another state."}, "notes": ["A learned potential took the relaxation's first steps, and DFT finished it. No distortion of lower symmetry was looked for, except any that an order of spins or orbitals brings, so the crystal may be unstable against one.", "The hull is built from a list of measured and predicted phases of these elements, in the same method. Most of those were relaxed by a learned potential and then loosely by DFT, which in a few left the potential's cell as it was.", "In our tests the cohesive energies of 22 transition metals missed by 0.4 eV per atom on average, and a compound carries its elements' errors in proportion.", "The states at the Fermi level are averaged over about 0.1 eV.", "A label such as Cu1 counts that element's sites, in the structure's order.", "The formation energy is relative to fcc Cu and fcc Ag."], "structure": {"cell": {"a": 8.188, "b": 3.639, "c": 7.301, "beta": 116.2}, "sites": [["Cu", "2a", 0, 0, 0], ["Cu", "4i", 0.2451, 0, 0.363], ["Cu", "4i", 0.2523, 0, 0.883], ["Cu", "4i", 0.4981, 0, 0.7613], ["Ag", "2c", 0, 0, 0.5]], "relaxed_in": "r²SCAN", "before_relaxation": {"source": "a calculated one from the Open Quantum Materials Database", "space_group": "C2/m", "cell": {"a": 8.263, "b": 3.683, "c": 7.398, "beta": 116.53}, "sites": [["Cu", "2a", 0, 0, 0], ["Cu", "4i", 0.2448, 0, 0.3629], ["Cu", "4i", 0.2524, 0, 0.8829], ["Cu", "4i", 0.4985, 0, 0.761], ["Ag", "2c", 0, 0, 0.5]]}}, "values": {"formation_energy_eV_per_atom": 0.056, "energy_above_hull_meV_per_atom": 56, "cohesive_energy_eV_per_atom": 3.71, "band_gap_eV": 0.0, "states_at_fermi_level_per_eV_per_atom": 0.28, "unenhanced_sommerfeld_coefficient_mJ_per_K2_per_mol_of_atoms": 0.67, "density_g_per_cm3": 9.41, "volume_Å3_per_atom": 12.2, "magnetic_order": "none", "dimensions_of_bonding": 3, "is_polar": false, "nearest_neighbours_Å": {"Cu–Cu": 2.5, "Cu–Ag": 2.61}, "neighbours": {"Cu1": "12 Cu at 2.51 to 2.57 Å [cuboctahedron]", "Cu2": "9 Cu at 2.52 to 2.73 Å and 3 Ag at 2.61 Å [cuboctahedron]", "Cu3": "11 Cu at 2.50 to 2.61 Å and 1 Ag at 2.64 Å [cuboctahedron]", "Cu4": "10 Cu at 2.50 to 2.73 Å and 2 Ag at 2.64 Å [cuboctahedron]", "Ag": "12 Cu (6 at 2.61 and 6 at 2.64 Å) [cuboctahedron]"}, "shortest_distances_of_other_pairs_Å": {"Ag–Ag": 3.64}, "lowest_mixture_of_other_formulas": [{"formula": "Cu", "share_of_atoms": 0.875}, {"formula": "Ag", "share_of_atoms": 0.125}], "energy_above_that_mixture_meV_per_atom": 56}, "notes_on_the_results": {"notes": ["Another structure of this formula, one from OQMD in space group Pmmm, lies 5 meV per atom below the crystal. That structure has a formation energy of 0.051 eV per atom and 12.2 Å³ per atom, and is listed with 8 atoms in its primitive cell. On its own mesh of k-points, that structure's gap is zero in r²SCAN.", "No lower state came from starting with parallel spins."]}, "run_times": {"relaxation_and_ground_state": ["The learned potential PET-MAD, first guess at the structure, which DFT may not use (8 atoms): 13 s on 4 vCPUs (AMD EPYC).", "r²SCAN single point, 4 runs (8 atoms): from 9 s (98 k-points, spin-polarised) to 16 s (375 k-points, spin-polarised, light settings) on 4 vCPUs (AMD EPYC), summing to 49 s.", "r²SCAN single point (8 atoms, 980 k-points): 10 s on 16 vCPUs (AMD EPYC).", "r²SCAN relaxation, 2 runs (8 atoms): 12 s (400 k-points, 7 steps) and 18 s (980 k-points, 6 steps) on 16 vCPUs (AMD EPYC).", "r²SCAN single point with band energies (8 atoms, 480 k-points, bands at 636 k-points): 9 s on 16 vCPUs (AMD EPYC).", "Together these used 17 vCPU-minutes."]}}